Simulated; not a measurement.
{"formula": "Li2Cu2NpTe4", "space_group": "C2/m", "property": "magnetic ground state among collinear orders", "method": {"name": "r²SCAN+rVV10", "program": "dft", "known_error": "On compounds of Ce, Yb and the actinides in our tests, it told rightly whether a magnet has a net moment or is an antiferromagnet in 29 of 41, and gave moments to 30 of 43 that have no magnetic order."}, "notes": ["The moments are spins alone, and a site's is that within a sphere whose radius is about 0.4 of its atom's shortest bond.", "A label such as Te1 counts that element's sites, in the structure's order.", "The values with spin–orbit coupling rest on a further run, with no atom moved and the spins started along c. All the others leave it out. A small change in an actinide's spin doesn't show that the coupling matters little.", "The polarisation is averaged over about 0.1 eV.", "A partly filled 5f shell has several states in r²SCAN, and a calculation can end in one that is up to 0.1 eV per atom above the lowest, with another gap and another ranking of the magnetic orders. In our tests, r²SCAN's volumes for metals with moments on uranium, plutonium or americium ran from 6% too small to 15% too large.", "The moments on neptunium are the spins alone, without the orbital moment, which opposes the spin and is usually as large or larger. The real moments on neptunium, and their order, may be quite different, and in many such metals they vanish.", "r²SCAN+rVV10 can give a metal moments that are too large, or that the real one lacks, and can choose the wrong order."], "caution": "Some of these results are doubtful; see the notes after them.", "values": {"magnetic_order": "ferromagnetic", "kind_of_order_is_decided_in_this_method": true, "net_moment_μB_per_formula_unit": 3.3, "magnetisation_T": 0.17, "site_moments_μB": {"Cu": -0.04, "Np": 3.56, "Te1": -0.05, "Te2": -0.08}, "spin_polarisation_at_fermi_level_percent": 68, "with_spin_orbit": {"sizes_of_spin_moments_μB": {"Np": 3.38}, "net_spin_moment_μB_per_formula_unit": 3.18}, "without_it_on_the_same_k_points": {"sizes_of_spin_moments_μB": {"Np": 3.55}, "net_spin_moment_μB_per_formula_unit": 3.22}, "list_of_orders": [{"order": "parallel spins", "energy_meV_per_magnetic_atom": 0}, {"order": "spins opposed in none of the Np–Np pairs at 4.09 Å, all at 8.08 Å and all at 8.20 Å", "energy_meV_per_magnetic_atom": 2.2}, {"order": "spins opposed in none of the Np–Np pairs at 4.09 Å, all at 8.08 Å and none at 8.20 Å", "energy_meV_per_magnetic_atom": 3.2}, {"order": "spins opposed in none of the Np–Np pairs at 4.09 Å, none at 8.08 Å and all at 8.20 Å", "energy_meV_per_magnetic_atom": 5.4}, {"order": "spins opposed in all of the Np–Np pairs at 4.09 Å, half at 8.08 Å and half at 8.20 Å", "energy_meV_per_magnetic_atom": 52}]}, "structure": {"cell": {"a": 15.653, "b": 4.086, "c": 8.331, "beta": 121.06}, "sites": [["Li", "4i", 0.1177, 0, 0.68], ["Cu", "4i", 0.313, 0, 0.0115], ["Np", "2a", 0, 0, 0], ["Te", "4i", 0.2301, 0, 0.2203], ["Te", "4i", 0.4948, 0, 0.7231]], "relaxed_in": "r²SCAN+rVV10", "starting_structure": "a calculated one from the Alexandria database"}, "ground_state": {"method": "r²SCAN+rVV10", "program": "dft", "energy_above_hull_meV_per_atom": 67}, "notes_on_the_results": {"notes": ["By their coarse meshes of k-points, the list's energies can be several meV off.", "This is the lowest state found from six collinear starts. The list's distances and energies, per Np, are from rougher runs with fewer k-points, on the structure relaxed from parallel spins. With the two compared states relaxed and with the full k-points, the best other state lies 11.4 meV per Np higher. The list leaves out further states, from +50 up.", "It isn't a half-metal: the minority spin has a gap of 1.11 eV, but the Fermi level lies 0.28 eV below it. DFT can miss strong correlation in the 5f bands of neptunium, so the real states at the Fermi level may be quite different."]}}